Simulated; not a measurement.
{"formula": "LaRu2B2", "space_group": "I4/mmm", "property": "optical response and colour of a metal", "method": {"name": "r²SCAN", "program": "dft", "known_error": "In our tests on 21 metals, its reflectance near 633 nm missed the measured one by 4 percentage points in the median, but by 19 to 28 in copper, TiN and AuAl₂, and in an earlier test by 38 in VN."}, "notes": ["The spectrum is that of independent particles, without local fields or spin–orbit coupling. The free electrons' damping isn't calculated, but taken as 0.1 eV. The transitions between bands are smeared by 0.1 eV, and their lifetimes, which would smooth peaks and dips, are left out.", "A reflectance is a flat surface's at normal incidence, and the colour is that of its mirror reflection in daylight. They and ε are means over polarisations. The film is free-standing and has that mean ε, and the sunlight is AM1.5G. The sphere is far smaller than the wavelength, and a value for a range is a mean over photon energy.", "r²SCAN misplaces the f levels of La, so the transitions from or to them are unreliable.", "The lowest plasmon is taken as the first energy at which ε₁ rises through zero with an ε₂ under 2, or under 5 if that zero is sharp. The strongest peak of energy loss can lie far higher. Over 8 eV ε₁ often grazes zero, so the plasmon can be many eV wide, and another zero could have counted. Its energy hasn't been tested against measurement."], "structure": {"cell": {"a": 4.031, "c": 9.898}, "sites": [["La", "2a", 0, 0, 0], ["Ru", "4d", 0, 0.5, 0.25], ["B", "4e", 0, 0, 0.3123]], "relaxed_in": "r²SCAN", "starting_structure": "a calculated one from the Alexandria database"}, "values": {"unscreened_plasma_energy_of_free_electrons_eV": 3.6, "least_unscreened_plasma_energy_over_polarisations_eV": 2.29, "polarisation_of_plasmon_and_onset": "across c", "lowest_plasmon_eV": 13.5, "interband_onset_eV": null, "reflectance_percent": {"450 nm": 39, "550 nm": 41, "633 nm": 42, "650 nm": 42}, "permittivity_at_633_nm": {"ε1": 8.5, "ε2": 13}, "interband_ε2": {"0.5 eV": 13, "0.75 eV": 8.6, "1 eV": 6.4, "1.25 eV": 8.6, "1.5 eV": 11, "2 eV": 13, "3 eV": 11, "5 eV": 8.6}, "colour_CIELAB": {"L*": 70, "a*": -1, "b*": 2, "C*": 3}, "sunlight_absorbed_by_an_opaque_piece_percent": 58, "daylight_through_a_10_nm_film_percent": 33, "width_of_hyperbolic_range_eV": 0.05, "absorption_of_a_small_sphere_in_water_um2_per_um3": {"400 to 700 nm": 12, "700 to 1350 nm": 6.3}, "mean_interband_ε2_from_800_to_2500_nm": 9.0}, "ground_state": {"method": "r²SCAN", "program": "dft", "energy_above_hull_meV_per_atom": 63, "magnetic_order": "none"}, "notes_on_the_results": {"notes": ["The free electrons' plasma energy is 3.60 eV (4.1 across c and 2.3 along c). The plasmon is given for light polarised across c, where the crystal conducts best. That polarisation's ε₁ first rises through zero at 1.05 eV, but with an ε₂ of 8.4 that is too damped to count as a plasmon. The lowest zero that is sharp, or has little loss, is the plasmon at 13.50 eV.", "Up to 8 eV, the mean ε₂ of the transitions between bands has local peaks of 13 at 0.6 eV, 13 at 1.8 eV, 13 at 4.0 eV and 11 at 5.4 eV. For light polarised across c, the ε₂ of the transitions between bands is already over 1 at 0.3 eV, the lowest energy that is looked at, so no onset is given. A clear window, in which it stays under 1 just above the plasmon, is looked for only where the plasmon lies under 5 eV.", "At 633 nm, depending on the polarisation, it reflects 40% across c and 46% along c, a contrast of 6 points.", "Between 0.5 and 5 eV, a small sphere of it in water absorbs with its most prominent peak at 1.00 eV, where its cross-section for each volume is 8.3 μm² per μm³ and ε is −1.6 + 8.7i for the polarisation that absorbs most. By 5 eV that cross-section has risen further, to 51. The sphere's plasmon needs ε₁ near −3.5 and a small ε₂.", "From 0.75 eV to 0.80 eV the crystal is hyperbolic: ε₁ is negative for one polarisation and positive for another, and in both larger in size than ε₂. The loss matters least at 0.77 eV, where ε is −14 + 12i across c and 9.3 + 8.3i along c. Its lower end is set by the positive ε₁, and just beyond it ε is 8.8 + 8.9i along c. Its upper end is set by the negative ε₁, and just beyond it ε is −11 + 11i across c.", "The remaining notes are on the crystal's structure and ground state.", "The crystal lies 63 meV per atom above another structure of this formula, one built by analogy with a form of PrRu₂B₂, in space group Fddd."]}, "run_times": {"this_property": ["r²SCAN single point with independent-particle optics (5 atoms, 864 k-points, 72 bands, k·p interpolation between the k-points): 58 s on 4 vCPUs (Intel Xeon)."]}}